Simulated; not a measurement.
{"formula": "CsCdCl3", "space_group": "Pm-3m", "property": "Seebeck coefficient against doping and temperature", "of": {"carriers": "electrons"}, "method": {"name": "Boltzmann equation at a constant relaxation time, on HSE06's bands with spin–orbit coupling, as our own script fitted them to its levels and r²SCAN's", "program": "The DFT code and BoltzTraP2 26.3.1", "known_error": "In our only tests with gaps over 1 eV in r²SCAN, on three oxides and TiCoSb, whose gaps reach 2.2 eV, it fell short of all 14 measured coefficients, typically by a third."}, "notes": ["BoltzTraP2 interpolated the bands from 134 k-points that symmetry leaves distinct, and misses further points near the edges by about 1 meV.", "Each mass is that of one parabolic band with as many electrons and the same conductivity or Seebeck coefficient.", "While one sign of carrier conducts, the coefficient depends on how the relaxation time changes with energy, and not on its length. The second set of values has scattering in proportion to the density of states, which in doped crystals missed measurements by more, nearly always falling short, and sometimes had the wrong sign.", "The highest power factor is sought among the dopings of 10¹⁷ to 10²¹ per cm³ that give the coefficient the carriers' own sign, and leave the Fermi level within 0.5 eV of the gap.", "Doping only moves the Fermi level in the static crystal's bands, which is crude at 10²¹ per cm³. Phonon drag and polarons are left out, and whether the crystal can be so doped or so heated isn't calculated.", "The remaining notes are on the crystal's structure and ground state.", "The gap of a halide in r²SCAN+rVV10 is typically 25 to 35% too narrow, by our tests."], "caution": "Some of these results are doubtful; see the notes after them.", "structure": {"cell": {"a": 5.218}, "sites": [["Cs", "1a", 0, 0, 0], ["Cd", "1b", 0.5, 0.5, 0.5], ["Cl", "3c", 0, 0.5, 0.5]], "relaxed_in": "r²SCAN+rVV10", "starting_structure": "a calculated one from the Materials Project"}, "values": {"net_doping_per_cm3": [1e+18, 1e+19, 1e+20, 1e+21], "seebeck_coefficient_microvolt_per_K": {"300 K": [-326, -145, -39, null], "600 K": [-415, -224, -75, null], "900 K": [-468, -274, -107, null]}, "seebeck_coefficient_with_scattering_by_density_of_states_microvolt_per_K": {"300 K": [-278, -109, -23, null], "600 K": [-367, -180, -47, null], "900 K": [-419, -227, -71, null]}, "conductivity_over_relaxation_time_1e18_per_ohm_m_s": {"300 K": [0.1, 1.0, 9.5, null], "600 K": [0.1, 1.0, 9.4, null], "900 K": [0.098, 0.98, 9.3, null]}, "fermi_level_above_the_conduction_band_bottom_eV": {"300 K": [-0.03, 0.05, 0.28, null], "600 K": [-0.12, 0.02, 0.27, null], "900 K": [-0.23, -0.04, 0.25, null]}, "conductivity_mass_in_electron_masses": {"300 K": [0.27, 0.28, 0.3, null], "600 K": [0.28, 0.28, 0.3, null], "900 K": [0.29, 0.29, 0.3, null]}, "seebeck_mass_in_electron_masses": {"300 K": [0.27, 0.27, 0.28, null], "600 K": [0.27, 0.27, 0.28, null], "900 K": [0.27, 0.28, 0.28, null]}, "highest_power_factor_over_relaxation_time_1e10_W_per_m_K2_s": {"300 K": 2.2, "600 K": 6.0, "900 K": 11}, "doping_at_that_power_factor_per_cm3": {"300 K": 1e+19, "600 K": 4e+19, "900 K": 7e+19}, "seebeck_coefficient_at_that_power_factor_microvolt_per_K": {"300 K": -130, "600 K": -132, "900 K": -133}, "gap_of_these_bands_eV": 3.18}, "ground_state": {"method": "r²SCAN+rVV10", "program": "dft", "energy_above_hull_meV_per_atom": 0, "magnetic_order": "none"}, "notes_on_the_results": {"notes": ["The bands are r²SCAN's, corrected by a fit to HSE06's own levels at 54 k-points. Near the edges the fit misses a point that is left out of it by about 2 meV, on average.", "The bands have a gap of 3.18 eV, against a gap of 2.52 eV in r²SCAN with spin–orbit coupling.", "Within 0.3 eV of their bottom, the conduction bands have minima at Γ (one valley).", "A null Seebeck coefficient at one doping is where the Fermi level would lie over 0.5 eV beyond the gap, which wasn't calculated."]}, "run_times": {"this_property": ["r²SCAN single point, 2 runs (5 atoms): 4 s (54 k-points) and 5 s (256 k-points) on 4 vCPUs (AMD EPYC).", "r²SCAN single point with band energies, 2 runs (5 atoms, 54 k-points): 5 s (bands at 36 k-points) and 5 s (bands at 10 k-points) on 4 vCPUs (AMD EPYC).", "r²SCAN+SOC single point with band energies, 2 runs (5 atoms, 54 k-points): 7 s (bands at 6 k-points) and 10 s (bands at 19 k-points) on 4 vCPUs (AMD EPYC).", "r²SCAN+SOC single point with band energies, 2 runs (5 atoms, 54 k-points): 8 s (bands at 74 k-points) and 11 s (bands at 85 k-points) on 16 vCPUs (AMD EPYC).", "Gaussian-process model of a hybrid's correction to the bands, 3 runs: 1 to 2 s each on 4 vCPUs, summing to 4 s.", "HSE06+SOC single point with band energies, 2 runs (5 atoms, 32 k-points, light settings): 30 s (bands at 20 k-points) and 38 s (bands at 28 k-points) on 16 vCPUs (AMD EPYC).", "BoltzTraP2, band interpolation and Boltzmann transport (5 atoms, 7 bands, 134 irreducible k-points): 5 s on 4 vCPUs (AMD EPYC).", "BoltzTraP2, band interpolation and search for valleys (5 atoms, 7 bands, 134 irreducible k-points): 3 s on 4 vCPUs (AMD EPYC).", "Together these used 26 vCPU-minutes."]}}